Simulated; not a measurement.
{"formula": "CeVO4", "space_group": "I4_1/amd", "property": "a calculation that gave no result", "of": "relaxed structure and ground state", "method": {"name": "vdW-DF2", "program": "VASP 6.6.1", "in_general": "The crystal is relaxed with density functional theory in VASP, a plane-wave PAW code, using vdW-DF2, a nonlocal van der Waals functional, with spin. DFT starts from a learned potential's guess (PET-MAD or PET-OMat) where that lies near the starting structure, and from the starting structure too where the guess goes far. A few collinear magnetic orders are tried wherever a moment survives, and the relaxation keeps the starting symmetry unless such an order lowers it. All this is at 0 K, for perfectly ordered crystals, without zero-point energy, spin–orbit coupling or a Hubbard U. VASP gives the energies, forces and stresses, and our own optimiser moves the atoms and the cell, with the stress corrected for the finite cutoff."}, "notes": ["Its times may leave out other runs that it had begun."], "structure": {"relaxed_in": null, "starting_structure": "a measured one from the Crystallography Open Database", "before_relaxation": {"space_group": "I4_1/amd", "origin_choice": 2, "cell": {"a": 7.383, "c": 6.485}, "sites": [["Ce", "4a", 0, 0.75, 0.125], ["V", "4b", 0, 0.25, 0.375], ["O", "16h", 0, 0.0717, 0.2066]]}}, "notes_on_the_results": {"notes": ["The electrons settled in another state when the bands were calculated."]}, "run_times": {"this_calculation": ["VASP, vdW-DF2 single point, 10 runs (12 atoms): from 1.9 min (72 k-points, light settings) to 17 min (256 k-points, spin-polarised) on 16 vCPUs, summing to 48 min.", "VASP, vdW-DF2 single point, 4 runs (24 atoms, spin-polarised, light settings): from 9.1 min (36 k-points) to 15 min (64 k-points) on 32 vCPUs (AMD EPYC), summing to 48 min.", "The learned potential PET-OMat, finite-difference Hessian to precondition DFT's relaxation, 2 runs (12 atoms): 12 to 13 s each on 4 vCPUs (AMD EPYC).", "VASP, vdW-DF2 relaxation, 3 runs (12 atoms, 5×5×5 k-mesh, spin-polarised): from 15 min (5 steps) to 20 min (4 steps) on 16 vCPUs, summing to 50 min.", "VASP, vdW-DF2 single point with band energies, 2 runs (12 atoms, 256 k-points, bands at 66 k-points, spin-polarised): 7.7 to 8.5 min each on 16 vCPUs (Intel Xeon).", "Together these used 56 vCPU-hours."]}}